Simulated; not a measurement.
{"formula": "ScMg2Au4Zn", "space_group": "R-3m", "property": "optical response and colour of a metal", "method": {"name": "r²SCAN", "program": "dft", "known_error": "In our tests on 21 metals, its reflectance near 633 nm missed the measured one by 4 percentage points in the median, but by 19 to 28 in copper, TiN and AuAl₂, and in an earlier test by 38 in VN."}, "notes": ["The spectrum is that of independent particles, without local fields or spin–orbit coupling. The free electrons' damping isn't calculated, but taken as 0.1 eV. The transitions between bands are smeared by 0.1 eV, and their lifetimes, which would smooth peaks and dips, are left out.", "A reflectance is a flat surface's at normal incidence, and the colour is that of its mirror reflection in daylight. They and ε are means over polarisations. The film is free-standing and has that mean ε, and the sunlight is AM1.5G. The sphere is far smaller than the wavelength, and a value for a range is a mean over photon energy.", "r²SCAN puts the filled d bands of Au too high, so any transitions from them begin too low, in a true metal by some tenths of an eV.", "The lowest plasmon is taken as the first energy at which ε₁ rises through zero with an ε₂ under 2, or under 5 if that zero is sharp. The strongest peak of energy loss can lie far higher. Over 8 eV ε₁ often grazes zero, so the plasmon can be many eV wide, and another zero could have counted. Its energy hasn't been tested against measurement."], "values": {"unscreened_plasma_energy_of_free_electrons_eV": 5.88, "least_unscreened_plasma_energy_over_polarisations_eV": 5.81, "polarisation_of_plasmon_and_onset": "none, as they are those of the mean ε", "lowest_plasmon_eV": 10.31, "interband_onset_eV": null, "reflectance_percent": {"450 nm": 64, "550 nm": 65, "633 nm": 69, "650 nm": 70}, "permittivity_at_633_nm": {"ε1": -13, "ε2": 15}, "interband_ε2": {"0.5 eV": 87, "0.75 eV": 66, "1 eV": 49, "1.25 eV": 32, "1.5 eV": 21, "2 eV": 14, "3 eV": 9.3, "5 eV": 4.3}, "plasmonic_quality_−ε1/ε2_at_633_nm": 0.88, "colour_CIELAB": {"L*": 85, "a*": 1, "b*": 1, "C*": 1}, "sunlight_absorbed_by_an_opaque_piece_percent": 26, "daylight_through_a_10_nm_film_percent": 26, "width_of_hyperbolic_range_eV": 0.0, "absorption_of_a_small_sphere_in_water_um2_per_um3": {"400 to 700 nm": 17, "700 to 1350 nm": 3.2}, "mean_interband_ε2_from_800_to_2500_nm": 49}, "structure": {"cell": {"a": 4.623, "c": 22.736}, "sites": [["Sc", "3a", 0, 0, 0], ["Mg", "6c", 0, 0, 0.2483], ["Au", "6c", 0, 0, 0.1249], ["Au", "6c", 0, 0, 0.3801], ["Zn", "3b", 0, 0, 0.5]], "relaxed_in": "r²SCAN", "starting_structure": "a calculated one from the Alexandria database"}, "ground_state": {"method": "r²SCAN", "program": "dft", "energy_above_hull_meV_per_atom": 64, "magnetic_order": "none"}, "notes_on_the_results": {"notes": ["The free electrons' plasma energy is 5.88 eV (5.8 across c and 6.0 along c). With the transitions between bands, the lowest plasmon lies at 10.31 eV, where the mean ε₁ rises through zero and ε₂, with the free electrons' part, is 2.0.", "The mean ε₂ of the transitions between bands is already over 1 at 0.3 eV, the lowest energy that is looked at, so no onset is given. A clear window, in which it stays under 1 just above the plasmon, is looked for only where the plasmon lies under 5 eV.", "At 633 nm, by axis, ε is −8.9 + 15i across c and −21 + 15i along c. Depending on the polarisation, it reflects 63% across c and 79% along c, a contrast of 16 points.", "The absorption of a small sphere of it in water has no strong, clear peak between 0.5 and 5 eV, but rises to 100 μm² per μm³ by 5 eV. The sphere's plasmon needs ε₁ near −3.5 and a small ε₂."]}, "run_times": {"this_property": ["r²SCAN single point with independent-particle optics (8 atoms, 500 k-points, 108 bands, k·p interpolation between the k-points): 59 s on 4 vCPUs (AMD EPYC)."]}}